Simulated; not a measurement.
{"formula": "Sc4Ru2PtSn", "space_group": "R-3m", "property": "orbital make-up of the electronic states", "method": {"name": "r²SCAN, with Löwdin's projections of the states", "program": "our DFT code", "known_error": "In our tests on 61 crystals, our DFT code and VASP agreed within 0.05 eV on a centre and 1 point on a share nine times in ten, but another choice of orbitals often changes a share by 10 to 60% of itself, and typically moves a centre by 0.1 eV, or by 0.3 for an early metal's d and 0.7 for a metal's p."}, "notes": ["Our DFT code projects the states on free atoms' orbitals, made orthogonal by Löwdin's method, and our own script averages over energy, so counts and shares are approximate.", "A shell's centre is the mean energy of the middle 80% of its filled states, over all its element's atoms, and its marks are the means around their 10% and 90% points. Its count includes its share of the bonds, so a formally empty shell has one too.", "Energies are from the Fermi level, and states are counted down to −12 eV, or −17 for Sc 3d, Sn 5s and Sn 5p. A shell may have gaps between its marks, so its centre is a mean and needn't be a level. Weight in a distant band can pull a mark far out, and the centre too.", "Densities of states are of both spins, and are converged to about 5%, except beside narrow peaks and in dips. Those at the Fermi level are averaged over about 0.1 eV, so beside a steep edge they take in its tail.", "The rest of the states lies in shells that aren't named, such as most elements' outer s, or in no orbital, as between the atoms. Most metals' empty p shells aren't projected on, so their neighbours' counts and shares take in part of that weight.", "The d shell of Sc is wide enough to take in part of the neighbours' states, so its weight in the filled states and at the Fermi level can be too high.", "These states are calculated without spin–orbit coupling, which would split Pt 5d and Sn 5p."], "structure": {"cell": {"a": 4.651, "c": 22.965}, "sites": [["Sc", "6c", 0, 0, 0.1194], ["Sc", "6c", 0, 0, 0.3709], ["Ru", "6c", 0, 0, 0.2495], ["Pt", "3a", 0, 0, 0], ["Sn", "3b", 0, 0, 0.5]], "relaxed_in": "r²SCAN", "starting_structure": "a calculated one from the Alexandria database"}, "values": {"filled_shells": {"Sc 3d": {"electrons_per_atom": 1.8, "centre_eV": -2.46, "lower_mark_eV": -4.7, "upper_mark_eV": -0.7}, "Ru 4d": {"electrons_per_atom": 7.5, "centre_eV": -2.16, "lower_mark_eV": -3.7, "upper_mark_eV": -1.3}, "Pt 5d": {"electrons_per_atom": 8.9, "centre_eV": -4.21, "lower_mark_eV": -4.7, "upper_mark_eV": -2.8}, "Sn 5s": {"electrons_per_atom": 1.4, "centre_eV": -8.42, "lower_mark_eV": -9.1, "upper_mark_eV": -4.8}, "Sn 5p": {"electrons_per_atom": 3.1, "centre_eV": -3.24, "lower_mark_eV": -4.8, "upper_mark_eV": -1.1}}, "states_at_the_fermi_level_per_eV_per_atom": 0.38, "mean_states_per_eV_per_atom_in_ranges_from_the_fermi_level": {"−1.5 to 0 eV": 0.46, "−0.3 to 0 eV": 0.34, "0 to 0.3 eV": 0.47, "0 to 1.5 eV": 0.8}, "shares_at_the_fermi_level_percent": {"Ru 4d": 42, "Sc 3d": 26, "Pt 5d": 8, "Sn 5p": 6, "Sn 5s": 3, "the rest": 15}, "states_at_the_fermi_level_per_eV_per_atom_of_its_element": {"Sc 3d": 0.2, "Ru 4d": 0.65, "Pt 5d": 0.25, "Sn 5s": 0.1, "Sn 5p": 0.18}}, "ground_state": {"method": "r²SCAN", "program": "our DFT code", "energy_above_hull_meV_per_atom": 76, "magnetic_order": "none"}, "notes_on_the_results": {"notes": ["Within 1.5 eV of the Fermi level the density of states, per eV and atom and averaged over about 0.1 eV, is highest (1.46) at the upper end of that range. Within 1.5 eV of the Fermi level it is lowest (0.31) at −0.30 eV."]}, "run_times": {"this_property": ["Our DFT code, r²SCAN single point with density of states (8 atoms, 9×9×9 k-mesh, 17×17×17 k-mesh for the density of states): 23 s on 16 vCPUs (AMD EPYC)."]}}